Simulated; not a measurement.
{"subject": "2H-WSe₂ with Fe on 4.17% of the W sites (6.7×10²⁰ cm⁻³)", "series": ["Dopants on 4.17% of the W sites of 2H-WSe₂ (6.7×10²⁰ cm⁻³)", "Fe on W in 2H-WSe₂"], "host": {"name": "2H-WSe₂", "space_group": "P6_3/mmc", "conventional_vectors_ang": {"a": [3.3, 0.0, 0.0], "b": [-1.65, 2.858, 0.0], "c": [0.0, 0.0, 13.151]}, "about": "Its lattice was relaxed beforehand in our DFT code, with r²SCAN+rVV10. It's the bulk layered crystal, and not a monolayer. Where the cell has several layers, only one holds a dopant.", "conduction_edge_at": "0.54 of the way from Γ to K", "valence_edge_at": "Γ"}, "cell": {"about": "One neutral dopant in a periodic cell with the undoped lattice, so the dopants form an ordered array, all of them substitutional, with no pairs, clusters or compensating defects. It doesn't show whether so much can be dissolved, or how much of it would be active in a real sample. In particular, one neutral dopant can't form a negative DX centre by taking another's electron.", "formula": "W23Se48Fe", "nearest_dopants_apart_ang": 11.4, "vectors_ang": [[-9.9, -5.716, 0.0], [-9.9, 5.716, 0.0], [0.0, 0.0, -13.151]]}, "structure": {"method": "r²SCAN+rVV10 in VASP 6.6.1 (our patched build), on a k-mesh of 3×3×3, through Γ, with our own optimiser. PBEsol first relaxed 6 starts with no symmetry in a cell of 72 atoms: the dopant on its site, with its neighbours moved out or in, with a bond broken in either of two ways, and shaken. r²SCAN+rVV10 then relaxed the lowest few there, each with the symmetry that it nearly had, and the best once more with no symmetry and a bond stretched. A form with less symmetry is taken only if it's lower by about 0.03 eV. In r²SCAN+rVV10, a dopant whose valence differs from the replaced atom's began with a moment, and unless one is given lost it, or was lower without it. A hybrid's own relaxation, which wasn't run, might trap a carrier that this leaves free.", "known_error": "The search can miss a lower form for a dopant with two or more spare electrons. ", "site": "W site, beside 6 Se", "point_group": "-6m2", "keeps_the_site's_symmetry": true, "dopant's_move_ang": 0.0, "bonds_ang": ["Se 2.545", "Se 2.545", "Se 2.545", "Se 2.545", "Se 2.545", "Se 2.545"], "moment_bohr_magnetons": 2.0, "the_replaced_atom's_bonds_ang": ["Se 2.533", "Se 2.533", "Se 2.533", "Se 2.533", "Se 2.533", "Se 2.533"], "atoms_near_the_dopant_ang": ["Fe 0.000 0.000 0.000", "Se -1.670 -0.965 1.660", "Se -1.670 -0.965 -1.660", "Se 0.000 1.929 1.660", "Se 0.000 1.929 -1.660", "Se 1.670 -0.964 1.660", "Se 1.670 -0.964 -1.660", "W -3.333 -0.031 0.000", "W 1.693 -2.871 0.000", "W -1.693 -2.871 0.000", "W 1.639 2.902 0.000", "W -1.639 2.902 0.000", "W 3.333 -0.031 0.000", "Se 0.000 -3.786 1.658", "Se 0.000 -3.786 -1.657", "Se 3.279 1.893 1.658", "Se 3.279 1.893 -1.657", "Se -3.279 1.893 1.658", "Se -3.279 1.893 -1.657"], "other_forms": [{"energy_over_it_eV": 0.08, "site": "W site, beside 6 Se", "point_group": "mm2", "keeps_the_site's_symmetry": false, "dopant's_move_ang": 0.11, "bonds_ang": ["Se 2.416", "Se 2.416", "Se 2.416", "Se 2.416", "Se 2.449", "Se 2.449"], "moment_bohr_magnetons": 2.0}, {"energy_over_it_eV": 0.14, "site": "W site, beside 6 Se", "point_group": "-6m2", "keeps_the_site's_symmetry": true, "dopant's_move_ang": 0.0, "bonds_ang": ["Se 2.431", "Se 2.431", "Se 2.431", "Se 2.431", "Se 2.431", "Se 2.431"], "moment_bohr_magnetons": 2.0}, {"energy_over_it_eV": 0.28, "site": "W site, beside 6 Se", "point_group": "mm2", "keeps_the_site's_symmetry": false, "dopant's_move_ang": 0.26, "bonds_ang": ["Se 2.346", "Se 2.346", "Se 2.451", "Se 2.451", "Se 2.451", "Se 2.451"], "moment_bohr_magnetons": "0.1 or less in the whole cell"}], "notes": ["Another site or form lies close, and the other methods might prefer it."]}, "lattice_strain": {"method": "r²SCAN+rVV10 in VASP 6.6.1 (our patched build): the doped cell's stress, less the undoped cell's and corrected for the plane waves' cutoff and the forces left on its atoms, over the host's stiffness. This is the strain that would free the cell, to first order, averaged over the dopant's orientations. It includes the free carriers' own effect. The bands below are at the undoped lattice, and the gap's further change is the undoped host's under this strain, in r²SCAN+rVV10.", "known_error": "Against measured lattices, for 17 dopants in Si, Ge, diamond, GaAs, GaSb and two oxides, the median error in the strain over the dopants' density was 0.25 Å³, or 9%, with every sign right, which passed our check. In those oxides, Nb's in SrTiO₃ was 1% too large, and Sn's in In₂O₃ 37% too small. It has no layered host.", "mean_linear_strain_percent": 0.041, "by_axis_percent": {"across c": 0.161, "along c": -0.2}, "linear_strain_over_the_dopants'_density_ang3": 0.61, "gap's_further_change_eV": -0.011}, "bands": {"method": "Each method is a self-consistent run in VASP 6.6.1 (our patched build) on the structure above, with a Gaussian smearing of 0.08 eV and no spin–orbit coupling. Our own script unfolds its orbitals by projecting them on the host's Bloch states. A doped cell's band edge is where most of the weight of the host's edge state has gone, so the dopant's own states may lie in the gap beyond it. Where the dopant splits degenerate states, an edge or valley is the mean of those that fold onto one k-point of the cell. Changes are from the same cell with no dopant, and an edge's own shift is against the mean potential at the cores of the host's atoms beyond the dopant's neighbours. A share on an atom is that of the weight within all the atoms' spheres. Carriers count as free where over half of their orbital (or 35%, if that gives a whole number of them) lies on the host's few states nearest the edge, or nearly all on its nearest dozen, and the edge itself holds some. Two filled orbitals that share one such state evenly count as one. The plane waves reach 430 eV, with the PAW files Fe_pv, Se_GW and W_sv. Levels are from the doped cell's valence edge, and their ranges are over the k-points that were run. The dopant's own are the states with over a quarter of their weight on it, within the energies that were looked at. For these levels, an edge that isn't well defined is taken as the undoped cell's, aligned by the potential at the cores, or, in a cell with no free carriers or partly filled band, as its lowest empty level, if that is higher.", "known_error": "Which of a dopant's carriers are bound, and its own levels, weren't checked against measurements, and one dopant in a cell can't be a mixture of charge states. Mo on 6.25% of In₂O₃'s In sites has no free electrons here in HSE06, though measured Mo-doped films have 2 to 5×10²⁰ cm⁻³. In our tests on F in ZnO and Al in Si, a cutoff of 620 eV with finer grids moved the meta-GGAs' change of gap, Fermi level and mass by at most 1%. For Al in 54 atoms of Si, a finer k-mesh moved HSE06's by 3%, 1% and under 1%. The array's shape matters. For 147 dopants in two shapes of cell, scaled to one concentration, r²SCAN's change of gap differed by a median of 0.012 eV (28% of it), and for one in ten by over 0.04 eV, or more than its own size. ", "r²SCAN, a meta-GGA": {"k_mesh": "3×3×3, through Γ", "spin": "It was started with a moment, and the array's moments are all parallel. An edge's level is the two spins' mean.", "outcome": "It gives no free carriers.", "moment_bohr_magnetons": {"cell": 2.0, "in_the_dopant's_sphere": 3.23, "in_its_neighbours'": 0.33}, "undoped_gap_eV": 1.136, "conduction_edge": {"shift_eV": 0.035, "weight_kept_percent": 85, "on_the_dopant_percent": 9.1, "split_in_the_majority_spin_between": [{"shift_eV": 0.056, "weight_percent": 67}, {"shift_eV": 0.282, "weight_percent": 17}], "minority_spin_over_majority_eV": -0.134}, "valence_edge": {"note": "It isn't well defined, since the dopant spreads its weight over levels that lie well apart.", "split_in_the_majority_spin_between": [{"shift_eV": -0.174, "weight_percent": 68}, {"shift_eV": 0.546, "weight_percent": 28}]}, "gap_between_the_cell's_filled_and_empty_bands_at_the_k_points_run_eV": 0.251, "next_valleys": [{"band": "conduction", "at": "0.25 of the way from K to H", "from_the_edge_when_undoped_eV": 0.255, "change_eV": null}, {"band": "valence", "at": "K", "from_the_edge_when_undoped_eV": 0.224, "change_eV": null}], "impurity_bands_in_the_gap": [{"spin": "majority", "mean_eV": 0.11, "range_eV": [0.03, 0.14], "filled_percent": 100, "on_the_dopant_percent": 24, "on_its_neighbours_percent": 57, "can_hold_electrons": 1}, {"spin": "majority", "mean_eV": 0.53, "range_eV": [0.39, 0.71], "filled_percent": 0, "on_the_dopant_percent": 6, "on_its_neighbours_percent": 14, "can_hold_electrons": 3}], "dopant's_own_levels": [{"shell": "d", "lies": "in the conduction band", "spin": "minority", "mean_eV": 1.36, "range_eV": [1.17, 1.57], "filled_percent": 0, "on_the_dopant_percent": 50}, {"shell": "d", "lies": "in the conduction band", "spin": "minority", "mean_eV": 2.0, "range_eV": [1.9, 2.06], "filled_percent": 0, "on_the_dopant_percent": 57}], "energies_looked_at_eV": [-1.2, 2.3]}, "TASK, a meta-GGA made for band gaps": {"k_mesh": "3×3×3, through Γ", "spin": "It was started with a moment, and the array's moments are all parallel. An edge's level is the two spins' mean.", "outcome": "It gives no free carriers.", "moment_bohr_magnetons": {"cell": 2.0, "in_the_dopant's_sphere": 3.47, "in_its_neighbours'": 0.44}, "undoped_gap_eV": 1.395, "conduction_edge": {"shift_eV": 0.047, "weight_kept_percent": 83, "on_the_dopant_percent": 5.5, "split_in_the_minority_spin_between": [{"shift_eV": -0.286, "weight_percent": 8}, {"shift_eV": -0.013, "weight_percent": 86}], "minority_spin_over_majority_eV": -0.122}, "valence_edge": {"note": "It isn't well defined, since the dopant spreads its weight over levels that lie well apart.", "split_in_the_majority_spin_between": [{"shift_eV": -0.158, "weight_percent": 72}, {"shift_eV": 0.743, "weight_percent": 24}]}, "gap_between_the_cell's_filled_and_empty_bands_at_the_k_points_run_eV": 0.558, "next_valleys": [{"band": "conduction", "at": "0.25 of the way from K to H", "from_the_edge_when_undoped_eV": 0.097, "change_eV": null}, {"band": "valence", "at": "K", "from_the_edge_when_undoped_eV": 0.222, "change_eV": null}], "conduction_band_at_the_level_that_one_electron_for_each_dopant_would_reach": {"slope_over_the_undoped_band's": 0.93, "with_only_the_seven_nearest_put_down_to_the_array": 0.92, "with_the_array's_own_slowing": 0.89, "weight_kept_percent": 78, "on_the_dopant_percent": 11.0, "mostly_in_its_shell": "d", "on_the_replaced_atom_when_undoped_percent": 3.2}, "impurity_bands_in_the_gap": [{"spin": "majority", "mean_eV": 0.71, "range_eV": [0.57, 0.93], "filled_percent": 0, "on_the_dopant_percent": 4, "on_its_neighbours_percent": 13, "can_hold_electrons": 3}], "dopant's_own_levels": [{"shell": "d", "lies": "in the conduction band", "spin": "minority", "mean_eV": 1.62, "range_eV": [1.39, 1.77], "filled_percent": 0, "on_the_dopant_percent": 53}, {"shell": "d", "lies": "in the conduction band", "spin": "minority", "mean_eV": 2.19, "range_eV": [2.13, 2.23], "filled_percent": 0, "on_the_dopant_percent": 56}], "energies_looked_at_eV": [-1.0, 2.5]}, "LAK, a meta-GGA made for gaps and bonding": {"k_mesh": "3×3×3, through Γ", "spin": "It was started with a moment, and the array's moments are all parallel. An edge's level is the two spins' mean.", "outcome": "It gives no free carriers.", "moment_bohr_magnetons": {"cell": 2.0, "in_the_dopant's_sphere": 3.38, "in_its_neighbours'": 0.48}, "undoped_gap_eV": 1.201, "conduction_edge": {"shift_eV": 0.038, "weight_kept_percent": 84, "on_the_dopant_percent": 4.1, "split_in_the_majority_spin_between": [{"shift_eV": -0.612, "weight_percent": 8}, {"shift_eV": 0.065, "weight_percent": 67}, {"shift_eV": 0.302, "weight_percent": 17}], "minority_spin_over_majority_eV": -0.15}, "valence_edge": {"note": "It isn't well defined, since the dopant spreads its weight over levels that lie well apart.", "split_in_the_majority_spin_between": [{"shift_eV": -0.175, "weight_percent": 69}, {"shift_eV": 0.692, "weight_percent": 27}]}, "gap_between_the_cell's_filled_and_empty_bands_at_the_k_points_run_eV": 0.519, "next_valleys": [{"band": "conduction", "at": "0.25 of the way from K to H", "from_the_edge_when_undoped_eV": 0.263, "change_eV": null}, {"band": "valence", "at": "K", "from_the_edge_when_undoped_eV": 0.222, "change_eV": null}], "impurity_bands_in_the_gap": [{"spin": "majority", "mean_eV": 0.64, "range_eV": [0.5, 0.84], "filled_percent": 0, "on_the_dopant_percent": 5, "on_its_neighbours_percent": 13, "can_hold_electrons": 3}], "dopant's_own_levels": [{"shell": "d", "lies": "in the conduction band", "spin": "minority", "mean_eV": 1.53, "range_eV": [1.33, 1.73], "filled_percent": 0, "on_the_dopant_percent": 49}, {"shell": "d", "lies": "in the conduction band", "spin": "minority", "mean_eV": 2.12, "range_eV": [2.02, 2.16], "filled_percent": 0, "on_the_dopant_percent": 57}], "energies_looked_at_eV": [-1.2, 2.4]}, "no_result": {"HSE06": "It wasn't run in this cell."}, "agreement": "The methods agree on the number of free carriers."}, "run_times": ["PBEsol relaxation of a doped cell in VASP, 6 runs (72 atoms): 803 to 1,611 s each on 16 vCPUs (AMD EPYC).", "r²SCAN+rVV10 relaxation of a doped cell in VASP, 5 runs (72 atoms): 2,421 to 6,482 s each on 32 vCPUs (AMD EPYC, Intel Xeon).", "r²SCAN bands of the doped cell in VASP (72 atoms): 1,692 s on 32 vCPUs (Intel Xeon).", "r²SCAN bands of the undoped cell in VASP (72 atoms): 849 s on 32 vCPUs (AMD EPYC).", "TASK bands of the doped cell in VASP (72 atoms): 1,287 s on 32 vCPUs (AMD EPYC).", "TASK bands of the undoped cell in VASP (72 atoms): 707 s on 32 vCPUs (Intel Xeon).", "LAK bands of the doped cell in VASP (72 atoms): 1,922 s on 32 vCPUs (AMD EPYC).", "LAK bands of the undoped cell in VASP (72 atoms): 749 s on 32 vCPUs (Intel Xeon).", "r²SCAN+rVV10 stress of the doped cell in VASP (72 atoms): 2,065 s on 32 vCPUs (Intel Xeon).", "r²SCAN+rVV10 stress of the undoped cell in VASP (72 atoms): 529 s on 32 vCPUs (Intel Xeon)."]}